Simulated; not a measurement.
{"step": "CH3CHCO* → CH2CHCO* + H*", "face": "Co(0001)", "about": "Part of a network of reactions for the thermal atomic layer deposition of Co on itself. The slab was cut from the crystal at rev-vdW-DF2's lattice (a = 2.478, c = 4.003 Å), and is 6.0 Å thick, with its lowest 50% of atoms held. It's a magnet in rev-vdW-DF2, with up to 1.7 μB on an atom, and the learned potentials that proposed its structures take no spin. In rev-vdW-DF2's tests of this slab with Cl, CO and an adatom, a finer k-mesh than the energies' moved an energy of adsorption by up to 0.02 eV (1.2%), a wider cell (where the site was the same) by 0.01 eV (0.7%), and more held layers by 0.02 eV (0.9%), where the percentages are of those energies' mean size. r²SCAN+rVV10 makes the clean slab a stronger magnet than rev-vdW-DF2 does (1.80 μB an atom against 1.67), and can stand apart on it: counted from CH₄ and H₂, it puts a C atom 0.67 eV higher, against at most 0.13 on the pure metals without spin.", "method": "Plane-wave PAW DFT in our DFT code. rev-vdW-DF2 made the structures and vibrations, from starts that learned potentials proposed, and r²SCAN+rVV10, optB88-vdW and RPBE are single points on those structures. optB88-vdW is close kin to rev-vdW-DF2, so their agreement shows little, and RPBE has no dispersion, so it binds large fragments too weakly. A star marks what is adsorbed. Each fragment is alone in its cell on a clean face, where a film that grows is crowded and rough. Energies are electronic, with no zero-point energy unless they say so. The slab is Co64, with its lowest 32 atoms held, in a cell of 0.85 nm² by 22.5 Å, with a dipole correction. Its k-mesh is 2×2 shifted for structures and 3×3 shifted for energies, which are extrapolated from a Gaussian smearing of 0.2 eV. Each energy had a search for lower electronic states. rev-vdW-DF2's also tested for a magnet, and the other methods have spin only where it found one. Wavenumbers are with the slab held still, so by the reduced mass the stretch of a bond to one of its atoms is too low, by up to about half where that atom is much the lighter. Reactants and products are each at their lowest found, and apart, from runs that aren't among those timed here. Free molecules and solids were relaxed in rev-vdW-DF2 too, in cells and meshes of their own, and each method has one cutoff for them and the slab. Atoms count as bonded within 1.22 times the sum of their covalent radii plus 0.1 Å, and hollows of different stacking aren't told apart.", "search": "The learned potential PET-MAD began 18 scans and 40 guesses with the bonds half made, and refined the lowest, which it also tried at 24 other places. Another learned potential climbed from 32 copies of the lowest tops. DFT tried 2 of the lowest paths, and a lower one may exist. Moves between sites and conformers are taken to be faster than the step. One calculator jumped between all these structures, which is the likely cause of any warning on its trajectory's energy.", "known_errors": ["Against 15 barriers of small molecules on Ru, Rh, Ir and NiAl, derived from measurements (three are those of functionals that match molecular beams, one of them RPBE), the mean absolute error was 0.41 eV (46% of the mean size) in rev-vdW-DF2, 0.50 (55%) in r²SCAN+rVV10, 0.35 (39%) in optB88-vdW and 0.16 (18%) in RPBE. On average rev-vdW-DF2 put the 7 from the gas 0.56 eV (77%) too low, the 5 splittings on the surface 0.29 eV (31%) too low and the 3 recombinations 0.28 eV (22%) too high. In rev-vdW-DF2, 29 differences between them of over 0.2 eV (0.87 on average) were 58% off, and 86% had the right sign. So rev-vdW-DF2 missed our pass mark (0.2 eV and 25%, with differences under 50% off and 85% right in sign). RPBE met it. Trends between faces are barely tested. No measured case had a halogen, a precursor or a large ligand, or was on Mo or a silicide.", "A random 162 steps were searched again on PET-MAD alone, about three times as hard and from another seed. In rev-vdW-DF2 its top was over 0.1 eV lower (about 14% of a typical barrier) in 24, and that much higher in 11. Only 10 of the lower ones were converged saddles that lead to the products, and those were at most 0.5 eV lower.", "As a test of the program alone, VASP made r²SCAN+rVV10 single points on the same structures for 1099 steps of smaller fragments without spin. Its barriers differed from our DFT code's by a mean 0.004 eV (0.6% of their mean size), and by at most 0.03."], "outcome": "The top is a saddle that was converged on DFT's forces, with a negative curvature along its mode. DFT relaxations from its two sides gave the structures before and after it. Those could stop at 0.05 eV/Å, so either may be a shelf and no true minimum.", "top_above_the_reactants_eV": {"rev-vdW-DF2": 0.56, "r²SCAN+rVV10": 0.56, "optB88-vdW": 0.65, "RPBE": 0.79, "range": "0.23 eV, 36% of their mean size (0.09 eV without RPBE)"}, "top_above_the_free_molecule_eV": {"rev-vdW-DF2": -1.06, "r²SCAN+rVV10": -1.1, "optB88-vdW": -0.91, "RPBE": 0.39, "range": "1.49 eV, 172% of their mean size (0.19 eV without RPBE)", "signs": "differ, but only by RPBE's"}, "reaction_energy_eV": {"rev-vdW-DF2": -0.35, "r²SCAN+rVV10": -0.49, "optB88-vdW": -0.23, "RPBE": 0.0, "range": "0.49 eV, 183% of their mean size (0.26 eV without RPBE)", "signs": "too near zero to tell"}, "rates": {"about": "By transition-state theory, at kT/h over the highest in free energy of the top and the two sides, with no tunnelling, diffusion or count of equivalent paths. Where two fragments meet, a constant is per site, and is to be multiplied by both coverages. The adsorbate's atoms vibrate harmonically on a rigid slab, with imaginary modes and those under 50 cm⁻¹ raised to that, which understates the entropy of what is loosely bound.", "°C": [200, 300, 400], "forward": {"rev-vdW-DF2_zero_point_change_to_the_top_eV": -0.14, "rev-vdW-DF2_prefactor_over_the_top_at_300_°C_per_s": "3.3e+12", "log10_rate_constant_per_s": {"rev-vdW-DF2": [8.0, 8.8, 9.4], "r²SCAN+rVV10": [8.0, 8.9, 9.4], "optB88-vdW": [7.1, 8.1, 8.8], "RPBE": [5.6, 6.9, 7.7], "range": [2.4, 2.0, 1.7], "range_without_RPBE": [0.9, 0.8, 0.6]}}, "backward": {"rev-vdW-DF2_zero_point_change_to_the_top_eV": -0.02, "rev-vdW-DF2_prefactor_over_the_top_at_300_°C_per_s": "3.7e+13", "log10_rate_constant_per_s": {"rev-vdW-DF2": [4.0, 5.7, 7.0], "r²SCAN+rVV10": [2.5, 4.5, 5.9], "optB88-vdW": [4.3, 6.0, 7.2], "RPBE": [5.3, 6.8, 7.9], "range": [2.8, 2.3, 2.0], "range_without_RPBE": [1.8, 1.5, 1.3]}}, "from_the_gas": {"about": "Of an ideal gas that is trapped at every collision, and then either leaves or takes this step, on 15 sites a nm².", "collisions_per_site_and_s_at_10_Pa": [11000.0, 9800.0, 9000.0], "log10_chance_per_collision": {"rev-vdW-DF2": [0.0, 0.0, 0.0], "r²SCAN+rVV10": [0.0, 0.0, 0.0], "optB88-vdW": [0.0, 0.0, 0.0], "RPBE": [-8.5, -7.9, -7.4], "range": [8.5, 7.9, 7.4], "range_without_RPBE": [0.0, 0.0, 0.0]}}}, "in_rev-vdW-DF2": {"apart": {"CH3CHCO*": "C to 1 Co; C to 3 Co; O to 1 Co", "CH2CHCO*": "C to 2 Co; C to 1 Co; C to 3 Co; O to 2 Co", "H*": "H to 3 Co"}, "along_the_path": {"before": {"eV_against_the_top_on_the_structures_mesh": -0.38, "parting_C1–H4_Å": 1.12, "bonded": "C to 1 Co; C to 3 Co; O to 1 Co"}, "top": {"eV_against_the_top_on_the_structures_mesh": 0.0, "parting_C1–H4_Å": 1.46, "bonded": "C to 1 Co; H to 1 Co; C to 2 Co (×2); O to 1 Co"}, "after": {"eV_against_the_top_on_the_structures_mesh": -0.36, "parting_C1–H4_Å": 2.29, "bonded": "C to 1 Co (×2); H to 3 Co; C to 3 Co; O to 1 Co"}}, "at_the_top": {"bonds_to_the_slab_Å": {"C1–Co(s)": [2.1], "H4–Co(s)": [1.6], "C5–Co(s)": [2.23, 2.25], "C7–Co(s)": [1.89, 2.1], "O8–Co(s)": [1.98]}, "own_bonds_Å": {"C1–H2": 1.09, "C1–H3": 1.1, "C1–C5": 1.47, "C5–H6": 1.1, "C5–C7": 1.46, "C7–O8": 1.29}, "bader_charge_e": -0.77, "bader_charges_e": {"C1": -0.1, "H2": 0.06, "H3": 0.06, "H4": -0.08, "C5": -0.16, "H6": 0.06, "C7": 0.44, "O8": -1.04}, "work_function_eV": {"clean": 5.21, "with_it": 4.67}, "d_band_centre_of_the_bonded_atoms_when_clean_eV": -1.39, "moment_of_the_cell_μB": {"clean": 106.89, "with_it": 104.86}, "largest_move_of_a_slab_atom_Å": 0.21, "wavenumbers_cm-1": "799i 93 130 157 235 296 324 333 431 477 570 815 843 971 1082 1114 1129 1242 1325 1402 1619 2969 2989 3061", "structure_Å": "C1 0.00 0.00 2.28; H2 -0.42 -0.97 2.56; H3 -0.29 0.80 2.98; H4 -1.01 0.46 1.33; C5 1.43 0.01 1.97; H6 2.03 0.77 2.48; C7 2.12 -1.19 1.52; O8 3.28 -1.57 1.95; Co(s) 0.09 0.23 0.20; Co(s) 2.54 0.21 0.01; Co(s) 1.32 -2.01 0.02; Co(s) 3.86 -2.00 0.11"}}, "notes": ["No barrier was sought between the gas and its adsorbed state."], "run_times": ["a search for a fragment's poses with the learned potential PET-MAD (72 atoms): 506 s on 16 vCPUs (AMD EPYC).", "a search for a step's saddles with the learned potential PET-MAD (72 atoms): 1,328 s on 16 vCPUs (Intel Xeon).", "rev-vdW-DF2 search for a saddle and its ends in our DFT code, with the learned potential PET-MAD choosing the steps, 2 runs (72 atoms): 655 to 958 s each on 16 vCPUs (AMD EPYC, Intel Xeon).", "rev-vdW-DF2 relaxation of a slab in our DFT code (64 atoms): 82 s on 16 vCPUs (Intel Xeon).", "rev-vdW-DF2 single point on a slab in our DFT code, with a search for lower electronic states, 3 runs (64 to 72 atoms): 138 to 294 s each on 16 vCPUs (AMD EPYC, Intel Xeon).", "r²SCAN+rVV10 single point on a slab in our DFT code, with a search for lower electronic states, 2 runs (64 to 72 atoms): 241 to 1,398 s each on 16 vCPUs (AMD EPYC, Intel Xeon).", "optB88-vdW single point on a slab in our DFT code, with a search for lower electronic states, 2 runs (64 to 72 atoms): 207 to 277 s each on 16 vCPUs (AMD EPYC, Intel Xeon).", "RPBE single point on a slab in our DFT code, with a search for lower electronic states, 2 runs (64 to 72 atoms): 124 to 322 s each on 16 vCPUs (AMD EPYC, Intel Xeon).", "searches for saddles and their ends with a learned potential, and not DFT (72 atoms): 16 s on one shared H100.", "rev-vdW-DF2 force constants of an adsorbate by finite differences in our DFT code, 2 runs (72 atoms): 1,050 to 1,072 s each on 16 vCPUs (Intel Xeon)."]}